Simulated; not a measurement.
{"step": "Ni(CH2CHCH2)* → Ni* + CH2CHCH2*", "face": "Ni₂Al₃(10-11)", "about": "Part of a network of reactions for the thermal atomic layer deposition of Ni2Al3 on itself. The slab was cut from the crystal at rev-vdW-DF2's lattice (a = 4.023, c = 4.895 Å), and is 8.5 Å thick, with its lowest 56% of atoms held and Al outermost. In rev-vdW-DF2 it had the lowest surface energy of 27 endings of 9 low-index faces that aren't polar, each in its smallest cell, at chemical potentials midway between those of the film's equilibria with its two neighbouring solids. In rev-vdW-DF2's tests of this slab with Cl, CO and an adatom, a finer k-mesh than the energies' moved an energy of adsorption by up to 0.01 eV (0.9%), a wider cell (where the site was the same) by 0.01 eV (0.9%), and more held layers by 0.04 eV (2.9%), where the percentages are of those energies' mean size.", "method": "Plane-wave PAW DFT in our DFT code. rev-vdW-DF2 made the structures and vibrations, from starts that learned potentials proposed, and r²SCAN+rVV10, optB88-vdW and RPBE are single points on those structures. optB88-vdW is close kin to rev-vdW-DF2, so their agreement shows little, and RPBE has no dispersion, so it binds large fragments too weakly. A star marks what is adsorbed. Each fragment is alone in its cell on a clean face, where a film that grows is crowded and rough. Energies are electronic, with no zero-point energy unless they say so. The slab is Al60Ni30, with its lowest 50 atoms held, in a cell of 1.21 nm² by 25 Å, with a dipole correction. Its k-mesh is 2×2 shifted for structures and 3×3 for energies, which are extrapolated from a Gaussian smearing of 0.2 eV. Each energy had a search for lower electronic states. rev-vdW-DF2's also tested for a magnet, and the other methods have spin only where it found one. Wavenumbers are with the slab held still, so by the reduced mass the stretch of a bond to one of its atoms is too low, by up to about half where that atom is much the lighter. Reactants and products are each at their lowest found, and apart, from runs that aren't among those timed here. Atoms count as bonded within 1.22 times the sum of their covalent radii plus 0.1 Å, and hollows of different stacking aren't told apart.", "search": "The learned potential PET-MAD began 32 scans, and refined the lowest, which it also tried at 24 other places. Another learned potential climbed from 32 copies of the lowest tops. DFT tried 3 of the lowest paths, and a lower one may exist. Moves between sites and conformers are taken to be faster than the step. One calculator jumped between all these structures, which is the likely cause of any warning on its trajectory's energy.", "known_errors": ["Against 15 barriers of small molecules on Ru, Rh, Ir and NiAl, derived from measurements (three are those of functionals that match molecular beams, one of them RPBE), the mean absolute error was 0.41 eV (46% of the mean size) in rev-vdW-DF2, 0.50 (55%) in r²SCAN+rVV10, 0.35 (39%) in optB88-vdW and 0.16 (18%) in RPBE. On average rev-vdW-DF2 put the 7 from the gas 0.56 eV (77%) too low, the 5 splittings on the surface 0.29 eV (31%) too low and the 3 recombinations 0.28 eV (22%) too high. In rev-vdW-DF2, 29 differences between them of over 0.2 eV (0.87 on average) were 58% off, and 86% had the right sign. So rev-vdW-DF2 missed our pass mark (0.2 eV and 25%, with differences under 50% off and 85% right in sign). RPBE met it. Trends between faces are barely tested. No measured case had a halogen, a precursor or a large ligand, or was on Mo or a silicide.", "In all 26 whole reactions that were checked against tabulated enthalpies (of metal halides, carbonyls and RuO₄), all four methods put the way from the gaseous precursor to the film too far uphill, by a mean 1.6 to 1.9 eV a molecule (47% to 57% of the mean size). Their spread doesn't show this error, and how it's shared among the steps is unknown.", "A random 162 steps were searched again on PET-MAD alone, about three times as hard and from another seed. In rev-vdW-DF2 its top was over 0.1 eV lower (about 14% of a typical barrier) in 24, and that much higher in 11. Only 10 of the lower ones were converged saddles that lead to the products, and those were at most 0.5 eV lower.", "As a test of the program alone, VASP made r²SCAN+rVV10 single points on the same structures for 1099 steps of smaller fragments without spin. Its barriers differed from our DFT code's by a mean 0.004 eV (0.6% of their mean size), and by at most 0.03."], "outcome": "The top is a saddle that was converged on DFT's forces, with a negative curvature along its mode. DFT relaxations from its two sides gave the structures before and after it. Those could stop at 0.05 eV/Å, so either may be a shelf and no true minimum.", "top_above_the_reactants_eV": {"rev-vdW-DF2": 0.85, "r²SCAN+rVV10": 1.11, "optB88-vdW": 0.74, "RPBE": 0.87, "range": "0.37 eV, 41% of their mean size (0.37 eV without RPBE)"}, "reaction_energy_eV": {"rev-vdW-DF2": 0.06, "r²SCAN+rVV10": 0.36, "optB88-vdW": -0.05, "RPBE": 0.15, "range": "0.41 eV, 265% of their mean size (0.41 eV without RPBE)", "signs": "differ"}, "rates": {"about": "By transition-state theory, at kT/h over the highest in free energy of the top and the two sides, with no tunnelling, diffusion or count of equivalent paths. Where two fragments meet, a constant is per site, and is to be multiplied by both coverages. The adsorbate's atoms vibrate harmonically on a rigid slab, with imaginary modes and those under 50 cm⁻¹ raised to that, which understates the entropy of what is loosely bound.", "°C": [200, 300, 400], "forward": {"rev-vdW-DF2_zero_point_change_to_the_top_eV": -0.03, "rev-vdW-DF2_prefactor_over_the_top_at_300_°C_per_s": "4.2e+12", "log10_rate_constant_per_s": {"rev-vdW-DF2": [3.9, 5.4, 6.5], "r²SCAN+rVV10": [1.1, 3.1, 4.6], "optB88-vdW": [5.0, 6.4, 7.3], "RPBE": [3.6, 5.2, 6.4], "range": [3.9, 3.3, 2.7], "range_without_RPBE": [3.9, 3.3, 2.7]}}, "backward": {"rev-vdW-DF2_zero_point_change_to_the_top_eV": 0.02, "rev-vdW-DF2_prefactor_over_the_top_at_300_°C_per_s": "4.0e+13", "log10_rate_constant_per_s": {"rev-vdW-DF2": [5.0, 6.5, 7.6], "r²SCAN+rVV10": [5.3, 6.8, 7.9], "optB88-vdW": [4.9, 6.5, 7.6], "RPBE": [5.7, 7.1, 8.1], "range": [0.8, 0.6, 0.5], "range_without_RPBE": [0.4, 0.3, 0.3]}}}, "in_rev-vdW-DF2": {"apart": {"Ni(CH2CHCH2)*": "Ni to 4 Al; C to 1 Al", "Ni*": "Ni to 4 Al", "CH2CHCH2*": "C to 1 Al (×3)"}, "along_the_path": {"before": {"eV_against_the_top_on_the_structures_mesh": -0.49, "parting_Ni1–C7_Å": 2.04, "bonded": "Ni to 4 Al; C to 1 Al"}, "top": {"eV_against_the_top_on_the_structures_mesh": 0.0, "parting_Ni1–C7_Å": 3.35, "bonded": "Ni to 4 Al; C to 1 Al"}, "after": {"eV_against_the_top_on_the_structures_mesh": -0.55, "parting_Ni1–C7_Å": 4.58, "bonded": "Ni to 4 Al; C to 1 Al (×2)"}}, "at_the_top": {"bonds_to_the_slab_Å": {"Ni1–Al(s)": [2.33, 2.34, 2.38, 2.38], "C2–Al(s)": [2.08]}, "own_bonds_Å": {"C2–H3": 1.1, "C2–H4": 1.1, "C2–C5": 1.46, "C5–H6": 1.1, "C5–C7": 1.36, "C7–H8": 1.1, "C7–H9": 1.09}, "bader_charge_e": -2.48, "bader_charges_e": {"Ni1": -1.77, "C2": -0.56, "H3": 0.0, "H4": -0.01, "C5": -0.03, "H6": 0.0, "C7": -0.13, "H8": -0.0, "H9": 0.01}, "work_function_eV": {"clean": 3.87, "with_it": 3.91}, "largest_move_of_a_slab_atom_Å": 0.29, "wavenumbers_cm-1": "74i 65 111 138 145 163 191 224 364 415 642 681 807 924 958 964 1000 1177 1266 1376 1417 1562 2926 2982 3003 3007 3101", "structure_Å": "Ni1 0.00 0.00 1.38; C2 -4.35 0.00 2.28; H3 -4.75 0.92 2.74; H4 -5.08 -0.82 2.40; C5 -3.03 -0.35 2.80; H6 -2.38 0.50 3.06; C7 -2.51 -1.59 2.94; H8 -3.11 -2.49 2.76; H9 -1.51 -1.75 3.35; Al(s) -1.62 0.98 -0.07; Al(s) 1.68 -1.03 0.05; Al(s) 1.04 1.63 0.05; Al(s) -0.97 -1.68 0.08; Al(s) -4.33 0.34 0.23"}}, "run_times": ["a search for a fragment's poses with the learned potential PET-MAD (99 atoms): 758 s on 16 vCPUs (AMD EPYC).", "a search for a step's saddles with the learned potential PET-MAD (99 atoms): 3,526 s on 16 vCPUs (Intel Xeon).", "rev-vdW-DF2 search for a saddle and its ends in our DFT code, with the learned potential PET-MAD choosing the steps, 2 runs (99 atoms): 414 to 1,320 s each on 16 vCPUs (AMD EPYC, Intel Xeon).", "rev-vdW-DF2 relaxation of a slab in our DFT code (90 atoms): 31 s on 16 vCPUs (AMD EPYC).", "rev-vdW-DF2 single point on a slab in our DFT code, with a search for lower electronic states, 3 runs (90 to 99 atoms): 43 to 650 s each on 16 vCPUs (AMD EPYC, Intel Xeon).", "r²SCAN+rVV10 single point on a slab in our DFT code, with a search for lower electronic states, 2 runs (90 to 99 atoms): 131 to 135 s each on 16 vCPUs (AMD EPYC).", "optB88-vdW single point on a slab in our DFT code, with a search for lower electronic states, 2 runs (90 to 99 atoms): 32 to 52 s each on 16 vCPUs (AMD EPYC).", "RPBE single point on a slab in our DFT code, with a search for lower electronic states, 2 runs (90 to 99 atoms): 42 to 99 s each on 16 vCPUs (AMD EPYC, Intel Xeon).", "searches for saddles and their ends with a learned potential, and not DFT (99 atoms): 24 s on one shared H100.", "rev-vdW-DF2 force constants of an adsorbate by finite differences in our DFT code, 2 runs (99 atoms): 441 to 1,719 s each on 16 vCPUs (Intel Xeon)."]}